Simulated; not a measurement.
{"material": "amorphous SiO₂/largely crystalline HfO₂ with an oxide layer of 75% Na and 25% Ga", "family": "dipole layers between amorphous silica and largely crystalline hafnia", "design": {"dopant": "Ga", "codopant": "Na", "share": 75}, "added_cations_1e14_per_cm2": {"Ga": 1.81, "Na": 5.44}, "method": "Learned potentials made this structure. NEP89 quenched the two films, and PET-MAD relaxed them, and then, with every mass set to 25 u, melted the middle of the stack at 5000 K, held it at 3200 K for 4.5 ps, cooled it to 1400 K in 9 ps and then to 100 K, and relaxed it. r²SCAN at 500 eV (PAW, Γ point, dipole correction) then relaxed it for up to 12 steps, towards 0.12 eV/Å. Atoms tagged 0 stayed where the potentials put them, and those tagged 2 moved as one body. The undoped stacks' and crystalline oxides' values were calculated beforehand in the DFT code, with the same PAW files. A threshold shift is the vacuum step of a blank, which is the same stack with a layer of HfO₂, less this stack's.", "check_against_measurements": "This method missed its check: for six elements, differences between mean shifts were 0.32 V off, where 0.25 was allowed and predicting no change gives 0.44. That supports a large change's direction, and not its size. The other quantities are unchecked. No measured shift was compared for Ga. No measured shift was compared for Na.", "limits": "There is no silicon channel, gate metal or fixed charge, and the layer was put at the interface by hand. The potentials have no explicit long-range electrostatics. PET-MAD's energies favour large dipoles more than r²SCAN's do, so it probably exaggerates differences between layers. The slab's free faces can set its gap. The melt's height is fixed by an assumed volume for each oxide, which the added thickness mostly repeats.", "note": "This is one small glass. Its step scatters from glass to glass by 0.6 to 1.2 V, depending on the layer, so only the mean of many is a prediction. A state's shares are as the DFT code divides it among the atoms, and another division would give other shares.", "zero_of_the_shifts": "The blank only adds HfO₂ to HfO₂, which should shift nothing, yet its vacuum step lies 0.26 ± 0.05 V from that of the stack with no layer, for an unknown cause. So the zero of these shifts is unsure by about that much, and those from the blank were mostly more negative than the measured ones.", "threshold_shift_of_all_cells_V": {"mean": -1.174, "standard_error": 0.081, "cells": 125, "mean_from_the_stack_with_no_layer": -0.91}, "r2SCAN": {"vacuum_step_hafnia_less_silica_eV": -0.758, "slab_gap_eV": 4.336, "highest_filled_state_shares": {"Si": 0.0, "O": 0.95, "Hf": 0.04, "Na": 0.0, "Ga": 0.0}, "lowest_empty_state_shares": {"Si": 0.06, "O": 0.51, "Hf": 0.31, "Na": 0.08, "Ga": 0.03}, "threshold_shift_V": -1.154, "largest_force_left_eV_per_angstrom": 0.067, "dopants": {"Ga": {"effective_coordination_number": 3.96, "oxygen_bond_angstrom": 1.848, "share_of_its_oxygens_on_Si": 0.62, "share_of_its_oxygens_on_Hf": 0.38}, "Na": {"effective_coordination_number": 4.62, "oxygen_bond_angstrom": 2.414, "share_of_its_oxygens_on_Si": 0.64, "share_of_its_oxygens_on_Hf": 0.64}}, "Si_O_Si_bridges": 41, "oxygens_on_one_Si": 14, "O_O_bonds": 0}, "structure_from_the_learned_potentials": {"cell_angstrom": [10.5, 10.5, 28.0], "elements": "Si Si O O O O Si Si O Si Si Si O O Si O O O O O Si Si Si O Si Si O O Si Si O Si O O O O O Si Si O O O O O O O O O O O Si O Si O O O Si O O O Si O O O O O O O O Si Si O O O O O O O O Hf Hf O Hf Hf O O Hf O O Hf Hf O O O Hf O O O O O O O Hf O O Hf Hf Hf Hf O O Hf Hf O O O Hf Hf O O O O O O Hf O O Hf Hf O O O O Hf O O Hf O O O Hf O Hf O O Na Ga Na Ga O O Na O O Na Na Na O", "tags": "01010001011101111101010101100000111011110001101110110101101000011001101012222211222222211221121212121111111222211221222111212212121221111122111111111111111111", "positions_angstrom": [[0.085, 1.847, 6.174], [1.108, 8.23, 9.205], [5.733, 1.923, 8.837], [1.554, 4.929, 10.86], [9.48, 2.924, 5.543], [9.494, 8.159, 6.114], [8.336, 3.964, 6.17], [0.963, 9.648, 12.048], [6.788, 7.422, 5.884], [2.858, 3.909, 10.986], [6.709, 2.225, 10.113], [3.282, 8.128, 13.271], [6.843, 3.628, 5.595], [5.456, 8.229, 16.493], [5.118, 7.697, 11.053], [3.537, 3.462, 9.593], [5.842, 9.069, 11.518], [10.258, 8.64, 12.574], [8.656, 5.58, 6.065], [8.177, 10.126, 12.14], [0.212, 9.227, 6.465], [10.427, 4.542, 10.828], [4.4, 2.756, 8.442], [0.004, 7.081, 9.337], [8.275, 7.118, 6.546], [8.932, 6.955, 9.621], [1.298, 9.161, 10.525], [4.267, 8.167, 5.103], [3.259, 9.254, 5.853], [3.869, 7.798, 8.221], [1.657, 8.867, 5.742], [5.261, 3.991, 5.856], [6.377, 4.537, 13.212], [9.133, 5.585, 10.598], [4.585, 8.611, 14.028], [4.216, 2.88, 5.231], [3.713, 7.474, 11.843], [6.2, 4.698, 14.895], [6.563, 10.378, 12.158], [2.425, 2.591, 11.776], [1.594, 2.156, 5.625], [10.28, 0.24, 5.978], [2.362, 7.375, 8.649], [4.821, 7.928, 9.496], [0.437, 0.635, 12.41], [8.092, 7.309, 8.166], [8.247, 1.956, 9.622], [2.332, 9.447, 12.913], [6.404, 3.732, 10.695], [3.715, 9.208, 7.423], [5.711, 4.781, 11.751], [8.402, 8.022, 10.7], [5.203, 6.975, 5.782], [5.982, 6.318, 11.248], [8.313, 3.641, 7.75], [7.635, 5.317, 15.354], [8.659, 8.572, 12.217], [0.012, 2.103, 7.776], [10.307, 3.57, 9.584], [4.516, 6.73, 7.222], [3.172, 1.799, 5.902], [5.078, 5.465, 5.156], [3.427, 1.845, 7.513], [10.478, 4.992, 15.228], [10.149, 3.751, 12.222], [3.462, 0.288, 5.346], [4.916, 3.97, 7.468], [5.598, 3.265, 15.445], [6.289, 1.223, 11.317], [9.313, 2.744, 8.644], [0.29, 3.412, 15.434], [0.502, 9.185, 8.084], [6.185, 0.016, 13.721], [4.299, 4.194, 21.084], [1.822, 2.439, 22.842], [4.631, 5.944, 22.896], [9.881, 2.437, 22.897], [1.822, 5.942, 22.843], [4.551, 0.87, 17.017], [9.342, 5.908, 16.669], [3.188, 9.441, 21.369], [7.071, 9.443, 22.841], [5.776, 7.69, 22.471], [0.524, 4.186, 22.472], [4.298, 0.692, 21.085], [1.771, 7.692, 20.884], [0.524, 7.688, 22.471], [2.843, 5.862, 19.266], [7.496, 1.213, 17.093], [0.527, 0.687, 22.472], [8.439, 9.44, 21.369], [8.074, 9.612, 15.561], [5.672, 4.602, 17.625], [9.551, 0.689, 21.084], [4.508, 2.863, 17.398], [7.021, 7.688, 20.884], [10.241, 0.477, 17.134], [1.822, 9.439, 22.842], [0.169, 8.77, 18.621], [7.073, 5.943, 22.844], [2.998, 2.676, 18.928], [2.917, 9.228, 19.08], [7.174, 4.156, 18.833], [10.422, 7.838, 16.04], [3.152, 4.468, 16.954], [1.623, 7.55, 18.821], [1.831, 4.288, 18.529], [3.187, 5.944, 21.369], [5.774, 0.69, 22.472], [4.63, 9.44, 22.896], [7.069, 2.439, 22.841], [4.012, 9.451, 17.381], [9.303, 9.211, 17.231], [9.882, 5.938, 22.894], [1.771, 4.191, 20.886], [5.034, 5.821, 15.134], [8.438, 2.437, 21.37], [8.438, 5.938, 21.369], [4.628, 2.444, 22.897], [5.601, 9.549, 18.8], [0.427, 5.867, 18.096], [7.793, 7.793, 13.345], [9.549, 4.186, 21.085], [8.143, 9.567, 19.041], [3.188, 2.443, 21.369], [7.021, 0.69, 20.885], [8.353, 2.362, 19.266], [5.773, 4.192, 22.473], [6.539, 8.68, 14.771], [7.018, 4.192, 20.886], [8.672, 4.17, 17.48], [1.771, 0.693, 20.884], [9.549, 7.689, 21.082], [6.852, 7.797, 18.796], [7.918, 5.978, 19.314], [2.775, 7.426, 17.071], [6.665, 0.705, 18.811], [0.68, 3.178, 17.053], [4.3, 7.692, 21.082], [9.881, 9.438, 22.896], [9.219, 2.138, 17.345], [2.516, 9.733, 15.976], [4.43, 6.175, 17.042], [5.202, 6.84, 18.697], [5.748, 2.506, 18.955], [8.733, 5.339, 13.351], [0.871, 2.405, 12.667], [1.384, 0.427, 18.695], [1.688, 8.122, 15.641], [4.082, 4.601, 11.852], [2.326, 7.176, 14.176], [7.08, 1.649, 14.962], [8.112, 7.458, 17.221], [9.432, 2.488, 15.291], [9.822, 0.266, 14.497], [3.694, 0.426, 14.382], [2.91, 4.9, 14.258], [1.407, 2.853, 14.399]]}, "structure_after_r2SCAN": {"cell_angstrom": [10.5, 10.5, 28.0], "elements": "Si Si O O O O Si Si O Si Si Si O O Si O O O O O Si Si Si O Si Si O O Si Si O Si O O O O O Si Si O O O O O O O O O O O Si O Si O O O Si O O O Si O O O O O O O O Si Si O O O O O O O O Hf Hf O Hf Hf O O Hf O O Hf Hf O O O Hf O O O O O O O Hf O O Hf Hf Hf Hf O O Hf Hf O O O Hf Hf O O O O O O Hf O O Hf Hf O O O O Hf O O Hf O O O Hf O Hf O O Na Ga Na Ga O O Na O O Na Na Na O", "tags": "01010001011101111101010101100000111011110001101110110101101000011001101012222211222222211221121212121111111222211221222111212212121221111122111111111111111111", "positions_angstrom": [[0.085, 1.847, 6.174], [1.087, 8.201, 9.19], [5.733, 1.923, 8.837], [1.522, 4.931, 10.867], [9.48, 2.924, 5.543], [9.494, 8.159, 6.114], [8.336, 3.964, 6.17], [0.911, 9.617, 12.029], [6.788, 7.422, 5.884], [2.817, 3.897, 10.962], [6.708, 2.208, 10.114], [3.202, 8.07, 13.194], [6.843, 3.628, 5.595], [5.359, 8.147, 16.425], [5.086, 7.671, 11.026], [3.514, 3.461, 9.573], [5.829, 9.03, 11.489], [10.218, 8.619, 12.594], [8.656, 5.58, 6.065], [8.129, 10.083, 12.202], [0.212, 9.227, 6.465], [10.398, 4.548, 10.819], [4.4, 2.756, 8.442], [-0.007, 7.039, 9.282], [8.275, 7.118, 6.546], [8.925, 6.953, 9.612], [1.24, 9.116, 10.516], [4.267, 8.167, 5.103], [3.259, 9.254, 5.853], [3.869, 7.798, 8.221], [1.657, 8.867, 5.742], [5.261, 3.991, 5.856], [6.309, 4.473, 13.171], [9.111, 5.597, 10.604], [4.519, 8.493, 13.96], [4.216, 2.88, 5.231], [3.649, 7.46, 11.751], [6.056, 4.629, 14.836], [6.514, 10.34, 12.156], [2.374, 2.572, 11.732], [1.594, 2.156, 5.625], [10.28, 0.24, 5.978], [2.362, 7.375, 8.649], [4.844, 7.931, 9.467], [0.382, 0.609, 12.342], [8.092, 7.309, 8.166], [8.253, 1.959, 9.63], [2.288, 9.423, 12.875], [6.382, 3.716, 10.67], [3.715, 9.208, 7.423], [5.662, 4.753, 11.717], [8.421, 8.047, 10.674], [5.203, 6.975, 5.782], [5.94, 6.29, 11.229], [8.313, 3.641, 7.75], [7.475, 5.269, 15.312], [8.623, 8.528, 12.222], [0.012, 2.103, 7.776], [10.3, 3.61, 9.546], [4.516, 6.73, 7.222], [3.172, 1.799, 5.902], [5.078, 5.465, 5.156], [3.427, 1.845, 7.513], [10.328, 4.918, 15.145], [10.091, 3.712, 12.175], [3.462, 0.288, 5.346], [4.916, 3.97, 7.468], [5.454, 3.19, 15.361], [6.292, 1.192, 11.307], [9.313, 2.744, 8.644], [0.152, 3.341, 15.347], [0.502, 9.185, 8.084], [6.058, -0.052, 13.694], [4.128, 4.091, 20.952], [1.652, 2.336, 22.71], [4.461, 5.84, 22.764], [9.711, 2.333, 22.764], [1.652, 5.838, 22.71], [4.366, 0.772, 16.88], [9.184, 5.822, 16.592], [3.018, 9.337, 21.237], [6.901, 9.339, 22.708], [5.606, 7.586, 22.338], [0.354, 4.083, 22.339], [4.128, 0.588, 20.953], [1.601, 7.588, 20.751], [0.354, 7.584, 22.338], [2.695, 5.76, 19.123], [7.318, 1.155, 16.949], [0.357, 0.584, 22.34], [8.269, 9.336, 21.237], [7.974, 9.557, 15.447], [5.491, 4.509, 17.546], [9.381, 0.585, 20.952], [4.338, 2.752, 17.305], [6.851, 7.584, 20.751], [10.089, 0.396, 17.013], [1.652, 9.336, 22.71], [0.022, 8.694, 18.528], [6.902, 5.839, 22.711], [2.827, 2.569, 18.82], [2.761, 9.121, 18.957], [7.015, 4.054, 18.708], [10.293, 7.737, 15.943], [2.977, 4.352, 16.842], [1.46, 7.455, 18.699], [1.66, 4.186, 18.422], [3.017, 5.84, 21.237], [5.604, 0.587, 22.339], [4.46, 9.337, 22.764], [6.899, 2.336, 22.709], [3.87, 9.344, 17.28], [9.183, 9.119, 17.12], [9.712, 5.834, 22.762], [1.601, 4.087, 20.754], [4.873, 5.734, 15.058], [8.268, 2.334, 21.238], [8.268, 5.835, 21.236], [4.458, 2.34, 22.765], [5.434, 9.476, 18.703], [0.263, 5.766, 18.015], [7.747, 7.695, 13.297], [9.378, 4.083, 20.953], [7.98, 9.476, 18.9], [3.018, 2.339, 21.237], [6.851, 0.586, 20.752], [8.2, 2.246, 19.135], [5.603, 4.088, 22.34], [6.458, 8.572, 14.722], [6.848, 4.088, 20.754], [8.521, 4.07, 17.374], [1.601, 0.589, 20.752], [9.379, 7.586, 20.95], [6.683, 7.716, 18.66], [7.747, 5.883, 19.167], [2.618, 7.334, 16.946], [6.522, 0.61, 18.686], [0.516, 3.088, 16.962], [4.13, 7.589, 20.95], [9.711, 9.334, 22.764], [9.047, 2.04, 17.216], [2.366, 9.643, 15.872], [4.246, 6.057, 16.974], [5.024, 6.78, 18.593], [5.587, 2.395, 18.84], [8.642, 5.246, 13.321], [0.816, 2.37, 12.609], [1.266, 0.358, 18.536], [1.548, 8.039, 15.511], [4.038, 4.58, 11.824], [2.21, 7.108, 14.046], [6.958, 1.627, 14.822], [7.962, 7.391, 17.092], [9.303, 2.417, 15.162], [9.659, 0.212, 14.36], [3.634, 0.37, 14.355], [2.762, 4.825, 14.22], [1.312, 2.812, 14.345]]}, "run_times": ["melt and quench of 2 cells with the learned potential PET-MAD, 64 runs (158 atoms): 2,685 to 6,241 s each on 4 vCPUs (AMD EPYC, Intel Xeon).", "r²SCAN relaxation, 125 runs (158 atoms): 138 to 780 s each on 16 vCPUs (AMD EPYC, Intel Xeon).", "HSE06 single point, 4 runs (158 atoms): 514 to 1,085 s each on 16 vCPUs (AMD EPYC, Intel Xeon)."]}